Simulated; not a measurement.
{"material": "amorphous SiO₂/largely crystalline HfO₂ with an oxide layer of 50% Nb and 50% Ta", "family": "dipole layers between amorphous silica and largely crystalline hafnia", "design": {"dopant": "Nb", "codopant": "Ta", "share": 50}, "added_cations_1e14_per_cm2": {"Nb": 3.63, "Ta": 3.63}, "method": "Learned potentials made this structure. NEP89 quenched the two films, and PET-MAD relaxed them, and then, with every mass set to 25 u, melted the middle of the stack at 5000 K, held it at 3200 K for 4.5 ps, cooled it to 1400 K in 9 ps and then to 100 K, and relaxed it. r²SCAN at 500 eV (PAW, Γ point, dipole correction) then relaxed it for up to 12 steps, towards 0.12 eV/Å. Atoms tagged 0 stayed where the potentials put them, and those tagged 2 moved as one body. The undoped stacks' and crystalline oxides' values were calculated beforehand in the DFT code, with the same PAW files. A threshold shift is the vacuum step of a blank, which is the same stack with a layer of HfO₂, less this stack's.", "check_against_measurements": "This method missed its check: for six elements, differences between mean shifts were 0.32 V off, where 0.25 was allowed and predicting no change gives 0.44. That supports a large change's direction, and not its size. The other quantities are unchecked. No measured shift was compared for Nb.", "limits": "There is no silicon channel, gate metal or fixed charge, and the layer was put at the interface by hand. The potentials have no explicit long-range electrostatics. PET-MAD's energies favour large dipoles more than r²SCAN's do, so it probably exaggerates differences between layers. The slab's free faces can set its gap. The melt's height is fixed by an assumed volume for each oxide, which the added thickness mostly repeats.", "note": "This is one small glass. Its step scatters from glass to glass by 0.6 to 1.2 V, depending on the layer, so only the mean of many is a prediction. A state's shares are as the DFT code divides it among the atoms, and another division would give other shares.", "zero_of_the_shifts": "The blank only adds HfO₂ to HfO₂, which should shift nothing, yet its vacuum step lies 0.26 ± 0.05 V from that of the stack with no layer, for an unknown cause. So the zero of these shifts is unsure by about that much, and those from the blank were mostly more negative than the measured ones. This layer's mean shift is negative from the blank and positive from the stack with no layer, so the calculation doesn't show which way it moves a threshold.", "threshold_shift_of_all_cells_V": {"mean": -0.201, "standard_error": 0.067, "cells": 128, "mean_from_the_stack_with_no_layer": 0.063}, "r2SCAN": {"vacuum_step_hafnia_less_silica_eV": -1.387, "slab_gap_eV": 3.104, "highest_filled_state_shares": {"O": 0.95, "Si": 0.0, "Hf": 0.03, "Nb": 0.0, "Ta": 0.01}, "lowest_empty_state_shares": {"O": 0.29, "Si": 0.0, "Hf": 0.02, "Nb": 0.59, "Ta": 0.1}, "threshold_shift_V": -0.518, "largest_force_left_eV_per_angstrom": 0.12, "dopants": {"Nb": {"effective_coordination_number": 4.66, "oxygen_bond_angstrom": 1.923, "share_of_its_oxygens_on_Si": 0.53, "share_of_its_oxygens_on_Hf": 0.21}, "Ta": {"effective_coordination_number": 4.87, "oxygen_bond_angstrom": 1.95, "share_of_its_oxygens_on_Si": 0.14, "share_of_its_oxygens_on_Hf": 0.62}}, "Si_O_Si_bridges": 41, "oxygens_on_one_Si": 14, "O_O_bonds": 0}, "structure_from_the_learned_potentials": {"cell_angstrom": [10.5, 10.5, 30.0], "elements": "O O O O O Si O Si O O O O Si O Si O Si O Si O O O O Si O Si Si Si O Si O O O Si O Si Si O Si Si O O Si O O Si O Si O O O O O O O Si Si O O O O Si O O O O O O Si O O Si O Hf O O O O Hf Hf O O Hf O O Hf O O Hf O Hf O O O O O Hf O Hf O O O O O O O Hf O O O Hf Hf Hf O O Hf O Hf Hf O O O Hf Hf Hf O O O O O O Hf Hf Hf O O Hf O O O O O O Hf O Nb O O O O O Nb O O O Nb Nb O O Ta O O O O O Ta O O Ta O Ta O", "tags": "0001011101010110011000000001011011100000001011011100110001011111101111011222212112112211212122221211222212212112211212122211112221121112111112121111111111111111111111111111", "positions_angstrom": [[1.98, 3.914, 8.116], [7.871, 2.614, 8.234], [5.545, 5.747, 6.738], [4.566, 7.929, 10.282], [4.013, 0.08, 6.158], [1.219, 1.408, 13.342], [3.29, 4.745, 10.725], [0.666, 5.469, 11.88], [9.98, 6.447, 5.356], [8.312, 2.852, 13.48], [4.756, 4.007, 8.505], [9.686, 9.106, 14.168], [0.583, 4.335, 8.845], [7.563, 9.926, 12.864], [3.822, 8.813, 11.451], [0.914, 9.46, 9.095], [7.845, 2.907, 6.619], [2.013, 5.185, 12.854], [1.995, 0.05, 9.648], [8.814, 4.104, 6.097], [8.344, 1.584, 5.783], [6.611, 7.559, 8.415], [1.002, 4.284, 5.702], [5.262, 9.753, 6.774], [1.362, 9.98, 6.581], [8.335, 0.04, 6.306], [10.143, 5.045, 6.196], [10.202, 0.653, 11.144], [5.351, 8.254, 6.15], [6.094, 5.973, 12.084], [10.322, 1.517, 12.507], [2.798, 0.661, 8.409], [9.918, 4.644, 12.511], [8.226, 9.82, 14.336], [0.892, 1.985, 14.781], [9.176, 7.733, 5.994], [5.084, 4.227, 6.936], [10.095, 8.07, 7.291], [2.203, 3.553, 6.528], [0.196, 9.522, 7.647], [6.27, 3.27, 6.368], [4.989, 9.603, 8.361], [8.156, 2.404, 15.009], [9.394, 0.018, 7.561], [8.93, 1.065, 10.238], [4.728, 4.337, 10.119], [2.123, 1.965, 6.223], [6.555, 9.048, 11.975], [8.275, 0.774, 15.054], [5.836, 5.477, 10.536], [6.756, 10.362, 6.645], [8.835, 9.25, 5.377], [6.776, 9.313, 10.381], [5.022, 9.451, 12.345], [10.26, 2.956, 9.018], [2.582, 0.539, 6.81], [6.294, 7.138, 6.867], [3.015, 9.971, 10.714], [7.734, 7.048, 6.187], [8.066, 6.204, 16.783], [8.279, 3.488, 10.791], [8.448, 3.99, 12.341], [6.727, 7.456, 12.221], [0.319, 7.045, 12.066], [1.074, 1.118, 10.393], [10.331, 5.324, 7.799], [7.261, 8.846, 15.244], [0.719, 5.066, 10.295], [8.793, 2.543, 9.568], [4.676, 5.894, 12.956], [3.7, 4.014, 6.12], [5.755, 8.575, 9.356], [8.672, 2.336, 20.946], [1.761, 7.317, 23.116], [5.258, 0.634, 24.644], [0.01, 0.948, 22.818], [5.257, 3.441, 24.582], [1.813, 7.529, 21.045], [8.761, 2.067, 23.111], [7.671, 4.139, 17.283], [5.622, 7.549, 17.179], [1.758, 0.635, 24.639], [3.282, 3.681, 20.376], [2.81, 7.998, 12.398], [5.262, 8.694, 24.59], [5.262, 7.318, 23.121], [1.544, 0.982, 17.312], [10.386, 2.272, 18.856], [3.511, 9.983, 24.216], [1.527, 2.261, 20.966], [0.012, 9.985, 24.214], [7.199, 2.647, 18.722], [3.51, 0.949, 22.824], [8.761, 5.882, 24.641], [5.256, 5.881, 24.644], [7.014, 8.726, 22.639], [8.761, 6.253, 19.492], [0.01, 6.201, 22.822], [8.678, 1.004, 19.45], [5.466, 7.595, 20.924], [1.759, 5.881, 24.637], [3.51, 6.202, 22.821], [1.757, 3.442, 24.577], [7.01, 6.202, 22.829], [3.399, 1.897, 19.342], [3.504, 3.471, 22.627], [0.008, 4.73, 24.206], [2.066, 8.567, 17.07], [0.01, 8.722, 22.636], [4.036, 8.361, 15.062], [10.416, 3.718, 20.413], [3.506, 4.731, 24.208], [5.259, 2.067, 23.115], [4.453, 10.185, 17.624], [3.528, 5.812, 15.605], [7.012, 9.984, 24.22], [5.532, 2.244, 20.768], [1.759, 2.066, 23.108], [6.903, 3.767, 20.586], [1.764, 8.692, 24.585], [8.759, 3.443, 24.58], [0.005, 3.472, 22.623], [3.567, 8.554, 20.547], [0.722, 2.578, 16.61], [1.549, 1.005, 19.262], [8.305, 10.162, 20.932], [7.008, 3.476, 22.629], [7.01, 0.952, 22.83], [8.762, 8.694, 24.593], [8.763, 4.915, 20.987], [5.122, 10.011, 20.317], [7.008, 4.732, 24.213], [0.192, 8.68, 20.552], [5.288, 1.282, 18.811], [2.092, 9.85, 20.23], [8.765, 0.635, 24.641], [5.032, 5.89, 18.78], [1.597, 4.718, 20.331], [3.747, 7.56, 18.774], [7.004, 5.29, 19.1], [10.493, 7.364, 18.946], [3.519, 8.725, 22.634], [8.914, 7.619, 21.021], [8.762, 7.321, 23.121], [7.253, 5.022, 12.683], [0.413, 7.646, 17.046], [6.881, 3.104, 15.701], [0.392, 6.034, 16.479], [10.284, 10.256, 19.34], [5.062, 4.823, 20.595], [1.637, 10.331, 13.362], [0.665, 8.671, 13.016], [9.464, 4.599, 18.566], [9.211, 3.024, 16.162], [7.486, 7.962, 18.943], [7.528, 7.924, 16.887], [3.524, 3.808, 12.537], [2.383, 2.334, 12.622], [9.298, 8.687, 16.889], [6.832, 9.098, 20.434], [4.781, 2.322, 17.145], [3.663, 4.55, 18.515], [10.271, 9.59, 11.554], [2.299, 3.676, 16.549], [7.02, 0.005, 18.811], [3.218, 6.883, 14.154], [5.678, 4.894, 17.054], [4.168, 3.555, 14.36], [4.145, 3.855, 16.288], [1.472, 7.581, 14.511], [3.966, 8.574, 16.982], [4.942, 3.186, 11.351]]}, "structure_after_r2SCAN": {"cell_angstrom": [10.5, 10.5, 30.0], "elements": "O O O O O Si O Si O O O O Si O Si O Si O Si O O O O Si O Si Si Si O Si O O O Si O Si Si O Si Si O O Si O O Si O Si O O O O O O O Si Si O O O O Si O O O O O O Si O O Si O Hf O O O O Hf Hf O O Hf O O Hf O O Hf O Hf O O O O O Hf O Hf O O O O O O O Hf O O O Hf Hf Hf O O Hf O Hf Hf O O O Hf Hf Hf O O O O O O Hf Hf Hf O O Hf O O O O O O Hf O Nb O O O O O Nb O O O Nb Nb O O Ta O O O O O Ta O O Ta O Ta O", "tags": "0001011101010110011000000001011011100000001011011100110001011111101111011222212112112211212122221211222212212112211212122211112221121112111112121111111111111111111111111111", "positions_angstrom": [[1.98, 3.914, 8.116], [7.871, 2.614, 8.234], [5.545, 5.747, 6.738], [4.52, 7.902, 10.253], [4.013, 0.08, 6.158], [1.26, 1.345, 13.291], [3.314, 4.69, 10.715], [0.651, 5.379, 11.885], [9.98, 6.447, 5.356], [8.235, 2.65, 13.236], [4.756, 4.007, 8.505], [9.698, 8.937, 14.01], [0.583, 4.335, 8.845], [7.569, 9.866, 12.769], [3.779, 8.774, 11.437], [0.914, 9.46, 9.095], [7.845, 2.907, 6.619], [2.017, 5.104, 12.837], [1.991, 0.049, 9.641], [8.814, 4.104, 6.097], [8.344, 1.584, 5.783], [6.611, 7.559, 8.415], [1.002, 4.284, 5.702], [5.262, 9.753, 6.774], [1.362, 9.98, 6.581], [8.335, 0.04, 6.306], [10.143, 5.045, 6.196], [10.199, 0.628, 11.103], [5.351, 8.254, 6.15], [6.11, 5.915, 12.073], [10.341, 1.429, 12.491], [2.798, 0.661, 8.409], [9.913, 4.532, 12.508], [8.249, 9.634, 14.212], [1.001, 2.093, 14.644], [9.176, 7.733, 5.994], [5.084, 4.227, 6.936], [10.095, 8.07, 7.291], [2.203, 3.553, 6.528], [0.196, 9.522, 7.647], [6.27, 3.27, 6.368], [4.989, 9.603, 8.361], [8.167, 2.174, 14.76], [9.394, 0.018, 7.561], [8.912, 1.069, 10.24], [4.756, 4.31, 10.103], [2.123, 1.965, 6.223], [6.515, 8.993, 11.943], [8.372, 0.572, 14.925], [5.853, 5.452, 10.524], [6.756, 10.362, 6.645], [8.835, 9.25, 5.377], [6.739, 9.28, 10.364], [4.988, 9.388, 12.331], [10.26, 2.956, 9.018], [2.582, 0.539, 6.81], [6.294, 7.138, 6.867], [2.983, 9.964, 10.732], [7.734, 7.048, 6.187], [8.139, 5.798, 16.411], [8.253, 3.537, 10.703], [8.428, 3.925, 12.271], [6.707, 7.406, 12.207], [0.293, 6.948, 12.047], [1.048, 1.125, 10.342], [10.331, 5.324, 7.799], [7.29, 8.642, 15.074], [0.739, 5.024, 10.301], [8.796, 2.539, 9.548], [4.684, 5.801, 12.915], [3.7, 4.014, 6.12], [5.723, 8.552, 9.341], [8.834, 1.875, 20.635], [1.929, 6.839, 22.774], [5.427, 0.156, 24.301], [0.179, 0.469, 22.475], [5.426, 2.963, 24.239], [1.992, 7.103, 20.712], [8.93, 1.588, 22.769], [7.727, 3.796, 17.002], [5.756, 7.216, 16.914], [1.927, 0.156, 24.296], [3.455, 3.217, 20.103], [2.747, 7.928, 12.347], [5.43, 8.216, 24.247], [5.43, 6.84, 22.778], [1.604, 0.848, 16.942], [10.489, 1.856, 18.571], [3.68, 9.504, 23.873], [1.67, 1.782, 20.624], [0.181, 9.506, 23.871], [7.323, 2.239, 18.424], [3.678, 0.47, 22.481], [8.929, 5.403, 24.299], [5.424, 5.402, 24.301], [7.183, 8.248, 22.296], [9.007, 5.831, 19.13], [0.179, 5.722, 22.479], [8.827, 0.562, 19.13], [5.64, 7.102, 20.534], [1.927, 5.402, 24.294], [3.678, 5.723, 22.479], [1.925, 2.963, 24.234], [7.178, 5.724, 22.486], [3.557, 1.456, 19.066], [3.672, 2.992, 22.284], [0.176, 4.252, 23.863], [2.167, 8.196, 16.967], [0.178, 8.243, 22.293], [4.045, 8.156, 14.823], [10.584, 3.266, 20.125], [3.675, 4.253, 23.865], [5.428, 1.588, 22.772], [4.526, 9.772, 17.458], [3.515, 5.736, 15.588], [7.18, 9.506, 23.877], [5.691, 1.798, 20.466], [1.928, 1.588, 22.765], [7.09, 3.344, 20.273], [1.932, 8.214, 24.242], [8.927, 2.964, 24.238], [0.174, 2.994, 22.28], [3.709, 8.176, 20.22], [0.725, 2.549, 16.512], [1.684, 0.59, 18.857], [8.486, 9.71, 20.607], [7.177, 2.997, 22.286], [7.179, 0.473, 22.487], [8.93, 8.215, 24.251], [8.962, 4.472, 20.643], [5.324, 9.577, 20.09], [7.177, 4.253, 23.87], [0.379, 8.224, 20.151], [5.434, 0.862, 18.535], [2.246, 9.41, 19.809], [8.934, 0.157, 24.298], [5.232, 5.556, 18.644], [1.768, 4.255, 20.048], [3.887, 7.116, 18.515], [7.201, 4.904, 18.828], [10.656, 6.976, 18.554], [3.687, 8.246, 22.291], [9.093, 7.16, 20.683], [8.93, 6.842, 22.779], [7.264, 4.97, 12.689], [0.585, 7.194, 16.507], [6.862, 2.785, 15.463], [0.486, 5.499, 16.213], [10.437, 9.845, 18.991], [5.267, 4.366, 20.368], [1.645, 10.26, 13.359], [0.694, 8.615, 12.897], [9.674, 4.156, 18.202], [9.229, 2.843, 15.845], [7.689, 7.537, 18.616], [7.636, 7.528, 16.593], [3.547, 3.659, 12.451], [2.41, 2.197, 12.452], [9.448, 8.189, 16.534], [7.014, 8.647, 20.118], [4.854, 1.963, 16.895], [3.884, 4.177, 18.324], [10.311, 9.545, 11.474], [2.39, 3.504, 16.53], [7.162, -0.441, 18.504], [3.179, 6.639, 14.047], [5.768, 4.61, 16.844], [4.153, 3.448, 14.253], [4.222, 3.561, 16.224], [1.403, 7.423, 14.509], [4.044, 8.174, 16.748], [4.987, 3.114, 11.277]]}, "run_times": ["melt and quench of 2 cells with the learned potential PET-MAD, 64 runs (172 atoms): 2,566 to 5,999 s each on 4 vCPUs (AMD EPYC, Intel Xeon).", "r²SCAN relaxation, 128 runs (172 atoms): 135 to 1,030 s each on 16 vCPUs (AMD EPYC, Intel Xeon).", "HSE06 single point, 4 runs (172 atoms): 442 to 1,088 s each on 16 vCPUs (AMD EPYC, Intel Xeon)."]}